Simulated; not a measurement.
{"formula": "Cs3Rb2NaBr6", "space_group": "C2/m", "property": "electric field gradients and quadrupole couplings", "method": {"name": "r²SCAN+rVV10", "program": "dft", "known_error": "In our tests on 74 crystals, 83 quadrupole couplings of various elements lay typically 10% from the measured ones, and within 25% four times in five, though small ones can be far off."}, "notes": ["The gradients are for atoms at rest. Vzz is the tensor's principal value of largest size. A coupling is the size of eQVzz/h, for the isotope's tabulated quadrupole moment Q (Stone, IAEA, INDC(NDS)-0833, 2021). A site's number counts its element's sites in the structure's order.", "The remaining notes are on the crystal's structure and ground state.", "The gap of a halide in r²SCAN+rVV10 is typically 25 to 35% too narrow, by our tests."], "structure": {"cell": {"a": 8.39, "b": 14.461, "c": 8.504, "beta": 109.2}, "sites": [["Cs", "2a", 0, 0, 0], ["Cs", "4g", 0, 0.3252, 0], ["Rb", "4h", 0, 0.1645, 0.5], ["Na", "2d", 0, 0.5, 0.5], ["Br", "4i", 0.2663, 0, 0.7285], ["Br", "8j", 0.226, 0.3456, 0.7173]], "relaxed_in": "r²SCAN+rVV10", "starting_structure": "a calculated one from the Alexandria database"}, "values": {"sites": {"Cs1": {"Vzz_1e21_V_per_m2": -7.07, "asymmetry": 0.01, "isotope": "133Cs", "quadrupole_coupling_size_MHz": 0.586, "highest_NQR_line_MHz": 0.126}, "Cs2": {"Vzz_1e21_V_per_m2": -4.95, "asymmetry": 0.29, "isotope": "133Cs", "quadrupole_coupling_size_MHz": 0.411, "highest_NQR_line_MHz": 0.087}, "Rb": {"Vzz_1e21_V_per_m2": 2.26, "asymmetry": 0.13, "isotope": "87Rb", "quadrupole_coupling_size_MHz": 7.29, "highest_NQR_line_MHz": 3.65}, "Na": {"Vzz_1e21_V_per_m2": 0.129, "asymmetry": 0.55, "isotope": "23Na", "quadrupole_coupling_size_MHz": 0.324, "highest_NQR_line_MHz": 0.17}, "Br1": {"Vzz_1e21_V_per_m2": 2.7, "asymmetry": 0.28, "Vzz_axis": "towards a neighbouring Na", "isotope": "79Br", "quadrupole_coupling_size_MHz": 20.1, "highest_NQR_line_MHz": 10.2}, "Br2": {"Vzz_1e21_V_per_m2": 2.93, "asymmetry": 0.2, "Vzz_axis": "towards a neighbouring Na", "isotope": "79Br", "quadrupole_coupling_size_MHz": 21.9, "highest_NQR_line_MHz": 11.0}}}, "ground_state": {"method": "r²SCAN+rVV10", "program": "dft", "energy_above_hull_meV_per_atom": 49, "magnetic_order": "none"}, "notes_on_the_results": {"notes": ["By Löwdin's projections, Br1's p orbital along the axis of Vzz holds 1.87 electrons, and the two across it 1.87 each on average; Br2's p orbital along the axis of Vzz holds 1.86 electrons, and the two across it 1.87 each on average. These counts move charge from anions to cations, so they compare only between sites with like neighbours, and to about 0.03 electron. In our tests an imbalance of under 0.2 electron followed the gradient poorly."]}, "run_times": {"this_property": ["r²SCAN+rVV10 single point with electric field gradients (12 atoms, 84 k-points): 18 s on 16 vCPUs (Intel Xeon).", "r²SCAN+rVV10 single point (12 atoms, 84 k-points): 18 s on 16 vCPUs (Intel Xeon).", "Together these used 9.6 vCPU-minutes."]}}